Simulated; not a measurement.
{"formula": "Ba6Ag2S", "space_group": "P2_1/c", "property": "Bader charges", "method": {"name": "r²SCAN, with Bader's analysis of the density", "program": "our DFT code", "known_error": "In our tests on over 100 crystals, our DFT code's and VASP's mean charges of an element differed by 0.01 e in the median, and by about 0.3 e at most, in perchlorates, where our DFT code's match a calculation with all the electrons."}, "notes": ["Sites are numbered by element in the order of the structure's list, and are given only where an element's atoms differ by 0.05 e or more.", "A Bader charge is not an oxidation state: in a salt it's usually smaller, and in an alloy it also counts how the atoms share the space.", "Our own script averages the atoms' charges, and gives any maximum of the density on a bond between two like atoms of a non-metal or metalloid to those atoms.", "Electrons between the atoms, as in an electride, count as an atom's unless the density has a maximum there.", "The remaining notes are on the crystal's structure and ground state.", "r²SCAN can give a metal moments that are too large, or that the real one lacks, and can choose the wrong order."], "caution": "The crystal's structure or ground state is in some doubt; see the notes after the results.", "values": {"mean_charges_e": {"Ba": 0.9, "Ag": -1.82, "S": -1.54}, "charges_of_unlike_sites_e": {"Ba1": 0.86, "Ba2": 0.9, "Ba3": 0.94}, "mean_basin_volumes_Å3": {"Ba": 42.5, "Ag": 58.0, "S": 35.3}, "electrons_outside_the_atoms_per_formula_unit": 0.21}, "structure": {"cell": {"a": 7.967, "b": 8.773, "c": 14.189, "beta": 123.61}, "sites": [["Ba", "4e", 0.1039, 0.0401, 0.2457], ["Ba", "4e", 0.2372, 0.6879, 0.0676], ["Ba", "4e", 0.391, 0.1793, 0.0717], ["Ag", "4e", 0.3004, 0.1083, 0.7514], ["S", "2a", 0, 0, 0]], "relaxed_in": "r²SCAN", "starting_structure": "a calculated one from the Alexandria database"}, "ground_state": {"method": "r²SCAN", "program": "our DFT code", "energy_above_hull_meV_per_atom": 43, "magnetic_order": "ferromagnetic", "kind_of_order_is_decided_in_this_method": false}, "notes_on_the_results": {"notes": ["The density has maxima away from the nuclei, whose 0.21 electrons per formula unit belong to no atom.", "The remaining notes are on the crystal's structure and ground state.", "The magnetic order is undecided, since a rougher run with opposed spins, which are slight within the atomic spheres, ended near or below parallel spins and wasn't followed up."]}, "run_times": {"this_property": ["Our DFT code, r²SCAN single point with Bader charges, 2 runs (18 atoms, 120 k-points, spin-polarised): 4.3 to 13 min each on 16 vCPUs (Intel Xeon)."]}}